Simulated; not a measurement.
{"material": "amorphous In₇₆Sn₂₄ oxide", "family": "amorphous oxide semiconductors", "design": {"base": "In", "second": "Sn", "second_percent": 24, "third": null, "third_percent": 0, "fourth": null, "fourth_percent": 0}, "nominal_atomic_percent": {"In": 29.01, "O": 61.83, "Sn": 9.16}, "method": "One cell of this glass, which learned potentials quenched from the melt and DFT then relaxed. One cell's values scatter about the glass's. Springs kept the hot anions from pairing. So fast a quench leaves more disorder than a real glass has, and the composition may really crystallise or unmix. VASP then calculated the cells in r²SCAN+rVV10 at one k-point, without spin. A cell counts as relaxed if no force is over 0.15 eV/Å. A learned potential proposes how the ions follow a strain or a field, and directions in which it slides are pinned. That can leave one cell's modulus a fifth too high. The moduli are Voigt's averages, an upper bound. Neighbours are counted within 1.32 times the cation's usual distance to its three nearest anions, and their means are over the cations. The mean bond length averages each kind of bond's median. The formation energy is from the elements' crystals and molecules, whose runs had their own cutoff and k-meshes, with no correction. The electrons' responses are plain r²SCAN's. The spectrum is of independent electrons on a finer mesh, with the empty bands raised by HSE06's shift. Tauc's line is fitted where α is 30,000 to 200,000 per cm, and no gap is given where it ends well below the cells' lowest transitions. The index is at 633 nm, from ε∞ in a finite field, with that spectrum's dispersion.", "check_against_measurements": {"summary": "Against measurements on dense films and bulk glasses of oxides and oxynitrides, this method's mean error, and its root-mean-square error in a change, were: density 1% low and 5% (45 cases); Young's modulus 18% low and 21% (29 cases); index 1% high and 3% (34 cases); dielectric constant κ 3% low and 37% (76 cases); Tauc gap 13% low and 23% (31 cases, and 1 with no value). Over amorphous materials of all sorts, they were 1% high and 2% for 50 bond lengths, and 1% high and 13% for 53 coordination numbers. No formation energy or thermal conductivity was compared.", "properties": {"density": {"bar": "met", "least_change_taken_as_resolved": "12%"}, "Young's modulus": {"bar": "missed, with an error in a change of 21% (23% among films), against a bar of 11% and 64% for predicting no change", "least_change_taken_as_resolved": "26%"}, "refractive index": {"bar": "missed, with an error in a change of 4.1% among films, against a bar of 3.5% and 19% for predicting no change", "least_change_taken_as_resolved": "7%"}, "dielectric constant κ": {"bar": "missed, with an error in a change of 37% (45% among films), against a bar of 15% and 90% for predicting no change", "least_change_taken_as_resolved": "57%"}, "mean bond length": {"bar": "missed, with an error in a change of 2.7% among films, against a bar of 2% and 22% for predicting no change", "least_change_taken_as_resolved": "4%"}, "mean coordination number": {"bar": "missed, with an error in a change of 13% (15% among films), against a bar of 10% and 69% for predicting no change", "least_change_taken_as_resolved": "17%"}}}, "atoms_in_the_cell": {"In": 28, "O": 60, "Sn": 9}, "density_g_per_cm3": 6.75, "youngs_modulus_gpa": 116.829, "mean_coordination": 5.649, "mean_bond_length_angstrom": 2.138, "formation_energy_ev_per_atom": -1.792, "bulk_modulus_gpa": 109.314, "shear_modulus_gpa": 44.191, "failures": [], "structure_from_the_learned_potential": {"cubic_cell_side_angstrom": 10.891, "positions_angstrom": {"In": [[4.476, 2.998, 3.851], [0.835, 2.303, 3.58], [3.451, 0.371, 1.288], [3.285, 7.277, 10.396], [6.783, 2.601, 6.584], [6.673, 0.235, 3.535], [4.726, 10.694, 6.264], [2.955, 4.142, 0.853], [7.461, 10.75, 8.382], [5.83, 5.55, 1.7], [3.372, 5.715, 7.151], [6.006, 4.599, 9.394], [0.339, 7.475, 5.27], [1.049, 3.629, 6.448], [9.447, 9.242, 2.781], [9.759, 2.633, 8.691], [1.362, 10.848, 7.184], [0.872, 10.419, 10.709], [1.11, 7.51, 1.857], [8.801, 6.8, 10.784], [8.707, 0.777, 0.895], [6.151, 5.571, 4.982], [8.61, 5.467, 7.196], [9.569, 0.939, 5.544], [4.472, 8.177, 3.982], [6.386, 9.099, 0.422], [9.273, 6.08, 3.36], [7.671, 8.707, 5.634]], "O": [[7.693, 1.909, 4.803], [5.319, 0.062, 0.482], [6.269, 4.098, 3.207], [2.878, 3.723, 7.464], [9.981, 4.948, 10.553], [10.055, 2.075, 10.654], [8.76, 1.408, 7.394], [8.847, 9.642, 7.095], [7.599, 9.971, 1.901], [1.699, 6.054, 0.436], [10.46, 2.861, 5.171], [7.678, 8.956, 9.585], [7.003, 7.095, 0.846], [7.639, 6.234, 9.083], [2.082, 8.84, 0.458], [1.782, 0.753, 2.576], [2.794, 7.236, 3.098], [0.491, 6.06, 3.578], [2.364, 3.454, 4.585], [3.702, 9.78, 2.744], [6.002, 9.5, 4.678], [9.841, 7.404, 1.68], [6.036, 6.896, 3.373], [4.428, 5.536, 0.108], [0.839, 1.953, 7.903], [6.672, 3.908, 0.316], [5.076, 6.038, 8.242], [4.986, 8.327, 9.918], [8.306, 4.836, 4.848], [4.897, 1.073, 4.404], [4.695, 2.778, 9.603], [9.729, 2.163, 2.522], [3.225, 0.648, 7.615], [4.212, 2.391, 1.529], [0.853, 0.475, 5.148], [9.923, 6.973, 6.862], [0.06, 10.273, 8.851], [7.054, 6.845, 6.489], [10.501, 7.357, 9.624], [6.074, 9.25, 7.313], [8.844, 4.574, 2.05], [1.157, 3.658, 1.971], [7.135, 1.766, 2.044], [9.142, 7.822, 4.392], [10.562, 4.492, 7.964], [6.0, 0.958, 7.396], [1.783, 3.73, 10.013], [0.624, 8.902, 3.543], [0.821, 8.888, 6.718], [3.793, 4.73, 2.744], [2.371, 0.931, 10.436], [4.091, 6.318, 5.27], [2.217, 6.604, 8.678], [5.346, 3.818, 5.75], [3.221, 9.469, 5.415], [7.646, 3.806, 8.042], [1.568, 5.753, 5.92], [8.648, 10.429, 4.347], [10.225, 10.312, 1.132], [7.469, 1.152, 10.123]], "Sn": [[2.096, 10.204, 3.934], [6.3, 7.658, 8.461], [2.808, 2.258, 8.872], [5.88, 2.029, 0.285], [10.331, 3.574, 1.042], [2.486, 5.501, 4.071], [10.237, 8.562, 8.059], [0.749, 5.522, 9.517], [8.059, 3.212, 3.351]]}}, "structure_relaxed_by_dft": {"cubic_cell_side_angstrom": 10.885, "positions_angstrom": {"In": [[4.464, 2.996, 3.857], [0.84, 2.293, 3.576], [3.452, 0.361, 1.278], [3.283, 7.275, 10.388], [6.77, 2.605, 6.58], [6.662, 0.236, 3.538], [4.726, 10.684, 6.265], [2.958, 4.132, 0.849], [7.468, 10.752, 8.382], [5.832, 5.547, 1.697], [3.373, 5.718, 7.14], [5.994, 4.599, 9.389], [0.334, 7.469, 5.271], [1.046, 3.628, 6.44], [9.439, 9.236, 2.782], [9.765, 2.622, 8.69], [1.365, 10.836, 7.179], [0.865, 10.437, 10.71], [1.111, 7.516, 1.848], [8.798, 6.791, 10.778], [8.701, 0.778, 0.9], [6.15, 5.567, 4.982], [8.609, 5.458, 7.19], [9.564, 0.946, 5.538], [4.476, 8.168, 3.981], [6.384, 9.094, 0.43], [9.259, 6.08, 3.347], [7.673, 8.697, 5.631]], "O": [[7.679, 1.908, 4.8], [5.321, 0.06, 0.471], [6.256, 4.096, 3.21], [2.873, 3.73, 7.465], [9.977, 4.94, 10.55], [10.068, 2.059, 10.652], [8.757, 1.413, 7.39], [8.843, 9.637, 7.095], [7.591, 9.963, 1.909], [1.697, 6.053, 0.435], [10.453, 2.864, 5.159], [7.689, 8.956, 9.591], [6.999, 7.09, 0.844], [7.639, 6.229, 9.08], [2.085, 8.853, 0.45], [1.783, 0.747, 2.562], [2.788, 7.243, 3.098], [0.484, 6.044, 3.568], [2.362, 3.445, 4.582], [3.72, 9.771, 2.74], [5.995, 9.495, 4.689], [9.832, 7.401, 1.673], [6.048, 6.895, 3.37], [4.427, 5.533, 0.103], [0.834, 1.945, 7.888], [6.668, 3.908, 0.32], [5.068, 6.047, 8.239], [4.99, 8.32, 9.919], [8.305, 4.826, 4.844], [4.885, 1.07, 4.413], [4.689, 2.782, 9.599], [9.723, 2.16, 2.523], [3.23, 0.648, 7.608], [4.21, 2.384, 1.536], [0.86, 0.476, 5.14], [9.91, 6.975, 6.861], [0.054, 10.273, 8.853], [7.052, 6.836, 6.487], [10.5, 7.346, 9.62], [6.062, 9.243, 7.32], [8.833, 4.568, 2.04], [1.162, 3.65, 1.968], [7.125, 1.767, 2.046], [9.142, 7.816, 4.388], [10.553, 4.49, 7.958], [6.004, 0.952, 7.39], [1.777, 3.73, 10.004], [0.625, 8.901, 3.542], [0.83, 8.872, 6.728], [3.79, 4.735, 2.739], [2.374, 0.938, 10.423], [4.092, 6.32, 5.261], [2.218, 6.604, 8.667], [5.325, 3.82, 5.752], [3.216, 9.458, 5.42], [7.625, 3.81, 8.04], [1.564, 5.751, 5.913], [8.643, 10.426, 4.348], [10.221, 10.311, 1.146], [7.475, 1.162, 10.116]], "Sn": [[2.103, 10.195, 3.926], [6.302, 7.653, 8.461], [2.804, 2.259, 8.862], [5.877, 2.029, 0.284], [10.328, 3.565, 1.044], [2.478, 5.501, 4.061], [10.23, 8.559, 8.064], [0.751, 5.519, 9.51], [8.047, 3.211, 3.349]]}}, "run_times": ["melt and quench on the learned potential PET-MAD-S 1.6 (with VASP's single points, to correct its pressure), 4 runs (97 atoms): 2,740 to 5,584 s each on 16 vCPUs (AMD EPYC).", "r²SCAN+rVV10 relaxation in VASP, 6 runs (97 to 102 atoms): 399 to 4,395 s each on 16 vCPUs (AMD EPYC, Intel Xeon).", "r²SCAN response to a field in VASP, 4 runs (97 to 102 atoms): 1,731 to 3,404 s each on 16 vCPUs (AMD EPYC).", "r²SCAN+rVV10 force constants in VASP, 4 runs (97 to 102 atoms): 808 to 1,463 s each on 16 vCPUs (AMD EPYC, Intel Xeon).", "r²SCAN+rVV10 elastic constants in VASP, 6 runs (97 to 102 atoms): 1,297 to 2,434 s each on 16 vCPUs (AMD EPYC, Intel Xeon).", "HSE06 levels in VASP, 4 runs (97 to 102 atoms): 196 to 709 s each on 16 vCPUs (AMD EPYC, Intel Xeon).", "r²SCAN optical spectrum in VASP, 4 runs (97 to 102 atoms): 1,379 to 2,690 s each on 16 vCPUs (AMD EPYC, Intel Xeon).", "melt and quench on the learned potential PET-MAD-S 1.6, 2 runs (102 atoms): 2,707 to 4,583 s each on 16 vCPUs (Intel Xeon)."]}